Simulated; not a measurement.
{"formula": "Tl2PbHfTe4", "space_group": "C2/c", "property": "relaxed structure and formation energy", "method": {"name": "r²SCAN+rVV10", "program": "dft"}, "notes": ["A learned potential took the relaxation's first steps, and DFT finished it. No distortion of lower symmetry was looked for, except any that an order of spins or orbitals brings, so the crystal may be unstable against one.", "The values with spin–orbit coupling rest on a further run, with no atom moved. All the others leave it out. In our tests on four compounds of Pb, formation energies lay 0.12 eV per atom below measured enthalpies on average without the coupling, and 0.03 below with it.", "The hull is built from a list of measured and predicted phases of these elements, in the same method. Most of those were relaxed by a learned potential and then loosely by DFT, which in a few left the potential's cell as it was.", "In our tests the cohesive energies of 22 transition metals missed by 0.4 eV per atom on average, and a compound carries its elements' errors in proportion.", "Without spin–orbit coupling, which lowers free atoms of Tl, Pb, Bi and Po, the cohesive energy is too high.", "A label such as Te1 counts that element's sites, in the structure's order.", "Our list of phases has no other structure of this formula, so none was compared.", "Its two gaps alone don't show whether spin–orbit coupling has inverted the bands.", "Without spin–orbit coupling, the gap in r²SCAN+rVV10 of a compound of Pb, Bi or Po can be far wider than the real one, as it is in PbTe and Bi₂Te₃.", "With spin–orbit coupling a gap in r²SCAN+rVV10 is usually too narrow, unless the bands are inverted, so it needn't be nearer the real one than the gap without."], "caution": "Some of these results are doubtful; see the notes after them.", "values": {"formation_energy_eV_per_atom": -0.636, "energy_above_hull_meV_per_atom": 0, "cohesive_energy_eV_per_atom": 3.7, "band_gap_eV": 0.68, "gap_is_direct": false, "least_direct_gap_eV": 0.97, "density_g_per_cm3": 8.15, "volume_Å3_per_atom": 33.23, "magnetic_order": "none", "formation_energy_with_spin_orbit_eV_per_atom": -0.578, "band_gap_with_spin_orbit_eV": 0.26, "least_direct_gap_with_spin_orbit_eV": 0.79, "dimensions_of_bonding": 3, "is_polar": false, "nearest_neighbours_Å": {"Hf–Te": 2.87, "Pb–Te": 3.2, "Tl–Te": 3.34}, "neighbours": {"Tl": "6 Te at 3.34 to 3.50 Å [TlTe₆ octahedron, angles 74 to 107°]", "Pb": "6 Te (2 at 3.20, 2 at 3.22 and 2 at 3.23 Å) [PbTe₆ octahedron, angles 80 to 100°]", "Hf": "6 Te (2 at 2.87, 2 at 2.91 and 2 at 2.95 Å) [HfTe₆ octahedron, angles 83 to 95°]", "Te1": "2 Hf at 2.91 and 2.95 Å, 1 Pb at 3.23 Å and 3 Tl (1 at 3.37, 1 at 3.45 and 1 at 3.49 Å)", "Te2": "1 Hf at 2.87 Å, 2 Pb at 3.20 and 3.22 Å and 3 Tl (1 at 3.34, 1 at 3.35 and 1 at 3.50 Å)"}, "lowest_mixture_of_other_formulas": [{"formula": "Tl4PbTe3", "space_group": "I4/mcm", "share_of_atoms": 0.5, "formation_energy_eV_per_atom": -0.394, "structure_is_from": "the Materials Project"}, {"formula": "HfTe2", "space_group": "P-3m1", "share_of_atoms": 0.375, "formation_energy_eV_per_atom": -0.981, "structure_is_from": "the Materials Project"}, {"formula": "PbTe", "space_group": "Fm-3m", "share_of_atoms": 0.125, "formation_energy_eV_per_atom": -0.489, "structure_is_from": "the Materials Project"}], "energy_above_that_mixture_meV_per_atom": -10}, "structure": {"cell": {"a": 16.699, "b": 8.987, "c": 7.492, "beta": 108.98}, "sites": [["Tl", "8f", 0.2474, 0.127, 0.2287], ["Pb", "4e", 0, 0.8773, 0.25], ["Hf", "4e", 0, 0.3743, 0.25], ["Te", "8f", 0.1028, 0.3959, 0.0034], ["Te", "8f", 0.1114, 0.1504, 0.4719]], "relaxed_in": "r²SCAN+rVV10", "before_relaxation": {"source": "a guess, made by putting other elements into another crystal's structure, and relaxing or resizing it with learned potentials", "space_group": "C2/c", "cell": {"a": 16.875, "b": 9.061, "c": 7.564, "beta": 108.94}, "sites": [["Tl", "8f", 0.2478, 0.1289, 0.2321], ["Pb", "4e", 0, 0.876, 0.25], ["Hf", "4e", 0, 0.3729, 0.25], ["Te", "8f", 0.1016, 0.3967, 0.0024], ["Te", "8f", 0.1106, 0.1492, 0.4722]]}}, "notes_on_the_results": {"notes": ["With a gap as narrow as this crystal's, r²SCAN+rVV10 can put the wrong valley lowest, as it does in Ge.", "Through its 6 Te, Tl shares edges with 6 Tl, 3 Pb and 3 Hf, and corners with 3 Pb and 3 Hf. Through its 6 Te, Pb shares edges with 6 Tl, 2 Pb and 4 Hf, and corners with 6 Tl. Through its 6 Te, Hf shares edges with 6 Tl, 4 Pb and 2 Hf, and corners with 6 Tl.", "The formation energy is relative to hcp Tl, fcc Pb, hcp Hf and trigonal Te.", "The relaxed crystal is itself among the listed phases, one built by analogy with a form of Tl₂PbHfSe₄.", "No moments survive from a start with parallel spins.", "The band gap is indirect, from the zone-boundary point k = (1, 0, 0) to Γ. The least direct gap lies at the zone-boundary point k = (1, 0, 0). Here k is in the reciprocal axes of the conventional cell."], "on_the_method": {"known_error": "On compounds with a large volume per atom in our tests, it missed measured formation enthalpies by 0.06 eV per atom and volumes by 1.7% on average. Its competing phases and elements may have used any of our builds. Put on one zero, their energies agreed within 0.13 meV per atom in nine of ten, but about one magnetic run in fifty ended in another state."}}, "run_times": {"relaxation_and_ground_state": ["The learned potential PET-MAD, first guess at the structure, which DFT may not use (16 atoms): 15 s on 4 vCPUs (AMD EPYC).", "r²SCAN+rVV10 single point, 2 runs (16 atoms): 5 s (24 k-points, spin-polarised) and 21 s (96 k-points) on 16 vCPUs.", "r²SCAN+rVV10 single point (16 atoms, 24 k-points): 19 s on 4 vCPUs (Intel Xeon).", "r²SCAN+rVV10 relaxation, 2 runs (16 atoms): 26 s (48 k-points, 7 steps) and 27 s (75 k-points, 2 steps) on 16 vCPUs (Intel Xeon).", "r²SCAN+rVV10 single point with band energies, 2 runs (16 atoms, 48 k-points): 7 s (bands at 21 k-points) and 56 s (bands at 84 k-points) on 16 vCPUs.", "r²SCAN+rVV10+SOC single point with band energies, 2 runs (16 atoms, 24 k-points): 17 s (with a search for the band edges over many further k-points) and 36 s (bands at 11 k-points) on 16 vCPUs.", "Together these used 54 vCPU-minutes."]}}